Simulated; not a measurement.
{"series": "Guests making the same hops into vacancies of amorphous Ru₈₀P₂₀, in which only the guest changes", "guest": "Ga", "host": "amorphous Ru₈₀P₂₀", "what": "One Ga atom on a site of Ru, hopping into a vacancy of that site's element beside it. A real glass needn't diffuse by vacancies, which can close up, above all when it's warm.", "method": "Plane-wave PAW DFT in our DFT code, in neutral cells at the host's own lattice, with a Gaussian smearing of 0.1 eV and no vibrational terms. r²SCAN relaxed the atoms to about 0.025 eV/Å, and ran climbing-image elastic bands to 0.06, at the one k-point (¼, ¼, ¼) and without the program's default test that a top has only one unstable direction. Its energies are single points with a search for lower electronic states, on a shifted 2×2×2 mesh, with a smooth cutoff centred on 510 eV, and are extrapolated to no smearing. PBEsol and RPBE have the same structures, scaled to the host's volume in that functional, with no relaxation or search of their own, so a very low barrier can come out negative. They start from r²SCAN's state, or for a foreign guest from V to Ni afresh, with a moment on it.", "search": "The learned potential PET-MAD-S 1.6 tried 96 random vacancies, each with up to three of its nearest like atoms. 89 stayed open at both ends of a hop with a barrier, and each took its easiest such hop. r²SCAN ran 12 of them for the host's own atom, and these are among those that it confirmed. So they aren't a fair sample of all its sites, and probably favour that atom over a guest. A guest starts from that atom's band. The potential also relaxed three bowed paths for it, and r²SCAN ran the lowest that went another way, if that was about as low. Other neighbours' hops, and the vacancy's way back round the guest, weren't tried.", "definitions": "The substitution energy is that of exchanging a host atom for the guest, with both elements as reservoirs. It and the binding count from any lower state to which the host relaxed once its atom was put back (host_settled_by_eV). A vacancy's formation energy is against its own element too. The binding is positive where the guest makes the vacancy cheaper to form. The barrier is the path's top over its start. The activation over the host's own atom is the guest's barrier, less that atom's on the same hop and less the binding. An element's reference is its crystal, relaxed in each functional: orthorhombic (α) Ga; hexagonal close-packed Ru. A rate is (kT/h) exp(−barrier/kT), with that prefactor assumed, for a guest that is already at the start. It ignores the hop back, and so is no rate of diffusion. Neighbours lie within 0.45 Å of the sum of the two covalent radii. Charges and volumes are Bader's, and are null where the program warned of unstable basins at or beside the guest, and for Be, whose charges proved erratic. Moments are Hirshfeld's, and in a host that is otherwise no magnet a small one on the cell alone may be an artefact. atoms_near lists those within 3.6 Å of the guest, by their x, y and z from it in Å. band is at the one k-point, and gives each image's distance of the guest from its start in Å, and its energy in eV. Of the other bands, an unfinished one was usually stopped as too high, so its top is no saddle, and one to no well ends under 0.05 eV below its top. band's_warnings are the program's own codes. estimated_change_at_a_relaxed_volume_eV comes from the pressures and the bulk modulus, and isn't included in any value.", "lab_check": "This missed its check. In 16 cases in Pd–Cu–Si and Fe–Ni–B glasses, changes between guests in the main method's mean activation over the host's own atom were set against those in measured activation energies of diffusion (as tabulated by Faupel et al., Rev. Mod. Phys., 2003). They were off by a mean of 0.92 eV, or 105% of their measured size, and 20 of the 45 over 0.3 eV had the right sign. No barrier, binding, substitution energy or vacancy's energy was checked by itself.", "known_errors": "Sites differ, and one guest's barriers in one host scatter by a median 60% of their mean. A missed path leaves a barrier too high. Twice as many bowed paths from another seed moved 48 barriers by a mean of 0.000 eV (0.0% of their mean size). Going from the one k-point to the mesh moved 1309 barriers of voids and vacancies by a mean of 0.05 eV (5% of their mean size), and a 3×3×3 mesh then moved 16 voids' barriers by a mean of 0.02 eV (1% of their mean size). VASP's r²SCAN, on the same structures, differed from 23 barriers by a mean of 0.005 eV (0.5% of their mean size). The test of a top's order left 13 voids' barriers unchanged, 12 of them in metallic glasses. Three more, in trial cells of nitrides, gave no comparison, as the repeat found a lower start. No larger cell was tried.", "the_host": {"cells": "3 periodic cells with no surface, chosen from four or five for a low energy and no strong Bragg peak, though so small a cell can be partly ordered or demixed. Learned potentials quenched them from the melt (NEP89, under 1 GPa, at about 2 and 40 K/ps). The learned PET-MAD-S 1.6 annealed each briefly and kept whichever of 500 or more local disturbances, swaps of unlike atoms among them, lowered it, and r²SCAN relaxed it to about zero stress. Such a glass can still settle further, and a deposited film can be more porous, less pure or crystalline.", "atoms_in_a_cell": {"P": 20, "Ru": 80}, "in_r²SCAN_without_spin": {"density_g_cm3": 10.66, "one_cell's_rough_bulk_modulus_GPa": 290, "states_at_the_Fermi_level_per_eV_and_atom": 0.82, "mean_Bader_charges_e": {"P": -0.18, "Ru": 0.04}}}, "over_the_hops": {"on_Ru_sites": {"substitution_energy_eV": {"count": 4, "mean": {"r²SCAN": -0.68, "PBEsol": -0.65, "RPBE": -0.57}, "r²SCAN's_range": [-1.09, -0.37], "r²SCAN's_standard_error": 0.16, "methods'_agreement_beyond_0.05_eV": {"on_each_member's_sign": {"agree": 4, "disagree": 0}, "on_each_pair's_order": {"agree": 6, "disagree": 0}}}, "binding_to_the_vacancy_eV": {"count": 4, "mean": {"r²SCAN": 0.24, "PBEsol": 0.26, "RPBE": 0.25}, "r²SCAN's_range": [0.08, 0.39], "r²SCAN's_standard_error": 0.07, "methods'_agreement_beyond_0.05_eV": {"on_each_member's_sign": {"agree": 4, "disagree": 0}, "on_each_pair's_order": {"agree": 6, "disagree": 0}}}, "barrier_eV": {"count": 4, "mean": {"r²SCAN": 0.42, "PBEsol": 0.34, "RPBE": 0.34}, "r²SCAN's_range": [0.17, 0.67], "r²SCAN's_standard_error": 0.14, "methods'_agreement_beyond_0.05_eV": {"on_each_member's_sign": {"agree": 4, "disagree": 0}, "on_each_pair's_order": {"agree": 4, "disagree": 0, "too_close_to_tell": 2}}}, "activation_over_the_host's_own_atom_eV": {"count": 4, "mean": {"r²SCAN": -0.81, "PBEsol": -0.88, "RPBE": -0.82}, "r²SCAN's_range": [-0.22], "r²SCAN's_standard_error": 0.24, "methods'_agreement_beyond_0.05_eV": {"on_each_member's_sign": {"agree": 4, "disagree": 0}, "on_each_pair's_order": {"agree": 6, "disagree": 0}}}}}, "hops": [{"hop": 1, "cell": 1, "between_sites_of": "Ru", "doubts": ["Some of these results are doubtful; see the notes after them."], "barrier_eV": {"r²SCAN": 0.67, "PBEsol": 0.58, "RPBE": 0.57}, "end_over_start_eV": {"r²SCAN": 0.7, "PBEsol": 0.63, "RPBE": 0.6}, "substitution_energy_eV": {"r²SCAN": -0.73, "PBEsol": -0.65, "RPBE": -0.59}, "binding_to_the_vacancy_eV": {"r²SCAN": 0.39, "PBEsol": 0.38, "RPBE": 0.38}, "activation_over_the_host's_own_atom_eV": {"PBEsol": -1.59, "RPBE": -1.38}, "barrier_of_the_host's_own_atom_eV": {"PBEsol": 1.78, "RPBE": 1.57}, "vacancy's_formation_energy_with_no_guest_eV": {"r²SCAN": 1.56, "PBEsol": 1.79, "RPBE": 1.5}, "log10_of_the_hop's_rate_per_s": {"100 °C": {"r²SCAN": 3.9, "PBEsol": 5.0, "RPBE": 5.2, "spread": 1.3}, "400 °C": {"r²SCAN": 8.1, "PBEsol": 8.8, "RPBE": 8.9, "spread": 0.8}}, "in_r²SCAN": {"with_no_vacancy": {"distance_from_the_site_Å": 0.3, "neighbours": {"P": {"count": 1, "shortest_Å": 2.6, "mean_Å": 2.6}, "Ru": {"count": 9, "shortest_Å": 2.56, "mean_Å": 2.67}}, "charge_e": 0.52, "volume_Å³": 11.5, "moment_μB": 0.0}, "at_the_start": {"neighbours": {"P": {"count": 1, "shortest_Å": 2.59, "mean_Å": 2.59}, "Ru": {"count": 8, "shortest_Å": 2.52, "mean_Å": 2.66}}, "charge_e": 0.47, "volume_Å³": 12.2, "moment_μB": 0.0}, "at_the_top": {"neighbours": {"Ru": {"count": 7, "shortest_Å": 2.45, "mean_Å": 2.67}}, "charge_e": 0.49, "volume_Å³": 12.8, "moment_μB": 0.0}, "moving_most_across_the_top": "the guest", "at_the_end": {"neighbours": {"P": {"count": 1, "shortest_Å": 2.7, "mean_Å": 2.7}, "Ru": {"count": 8, "shortest_Å": 2.49, "mean_Å": 2.69}}, "charge_e": 0.49, "volume_Å³": 12.5, "moment_μB": 0.0}, "jump_Å": 2.29, "neighbours_left_behind": 6, "other_atoms_that_moved_over_1_Å": [], "band": [[0.0, 0.0], [0.2, 0.06], [0.4, 0.17], [0.8, 0.31], [1.0, 0.43], [0.61], [1.7, 0.73], [2.0, 0.76], [2.3, 0.75]], "moved_with_spin": false, "rise_in_the_cell's_pressure_from_start_to_top_GPa": 0.14, "estimated_change_at_a_relaxed_volume_eV": {"barrier": 0.0}}, "notes_on_the_results": {"doubts": ["The end lies under 0.05 eV below the top, on the band or in the single points, so the guest may fall straight back."]}}, {"hop": 2, "cell": 1, "between_sites_of": "Ru", "barrier_eV": {"r²SCAN": 0.64, "PBEsol": 0.51, "RPBE": 0.52}, "end_over_start_eV": {"r²SCAN": 0.58, "PBEsol": 0.48, "RPBE": 0.49}, "substitution_energy_eV": {"r²SCAN": -1.09, "PBEsol": -1.07, "RPBE": -0.95}, "binding_to_the_vacancy_eV": {"r²SCAN": 0.29, "PBEsol": 0.3, "RPBE": 0.31}, "activation_over_the_host's_own_atom_eV": {"r²SCAN": -0.22, "PBEsol": -0.29, "RPBE": -0.28}, "barrier_of_the_host's_own_atom_eV": {"r²SCAN": 0.57, "PBEsol": 0.5, "RPBE": 0.5}, "vacancy's_formation_energy_with_no_guest_eV": {"r²SCAN": 1.53, "PBEsol": 1.74, "RPBE": 1.46}, "log10_of_the_hop's_rate_per_s": {"100 °C": {"r²SCAN": 4.2, "PBEsol": 6.1, "RPBE": 5.9, "spread": 1.9}, "400 °C": {"r²SCAN": 8.3, "PBEsol": 9.4, "RPBE": 9.3, "spread": 1.1}}, "in_r²SCAN": {"with_no_vacancy": {"distance_from_the_site_Å": 0.1, "neighbours": {"Ru": {"count": 10, "shortest_Å": 2.51, "mean_Å": 2.67}}, "charge_e": 0.44, "volume_Å³": 11.7, "moment_μB": 0.0}, "at_the_start": {"neighbours": {"Ru": {"count": 9, "shortest_Å": 2.59, "mean_Å": 2.73}}, "charge_e": 0.47, "volume_Å³": 13.7, "moment_μB": 0.0, "cell's_moment_μB": 0.8, "atoms_near": "Ru 1.39 0.43 2.14; Ru -2.09 1.55 -0.25; Ru -0.07 1.45 -2.18; Ru 0.47 -2.04 1.58; Ru -1.29 -0.30 2.43; Ru -0.80 -2.55 -0.79; Ru -1.92 -0.39 -2.01; Ru -0.57 2.24 1.70; Ru 1.52 2.50 -0.25; P 1.41 -0.23 -2.75; Ru -3.24 -0.65 0.45"}, "at_the_top": {"neighbours": {"P": {"count": 1, "shortest_Å": 2.64, "mean_Å": 2.64}, "Ru": {"count": 6, "shortest_Å": 2.57, "mean_Å": 2.75}}, "charge_e": 0.54, "volume_Å³": 14.1, "moment_μB": 0.0, "atoms_near": "Ru 0.00 0.71 2.46; P -0.17 0.06 -2.63; Ru 0.13 2.69 0.09; Ru -0.93 -1.77 1.90; Ru 0.11 -2.02 -1.89; Ru 1.98 -0.90 1.73; Ru -1.51 1.74 -1.81; Ru 1.32 1.83 -2.18; Ru -2.19 -2.21 -0.38; Ru 3.21 0.09 -0.40; P -0.13 -3.32 0.18; Ru 2.11 -2.58 -0.32; Ru 2.42 1.77 1.55"}, "moving_most_across_the_top": "the guest", "at_the_end": {"neighbours": {"P": {"count": 1, "shortest_Å": 2.66, "mean_Å": 2.66}, "Ru": {"count": 9, "shortest_Å": 2.6, "mean_Å": 2.83}}, "charge_e": 0.54, "volume_Å³": 13.7, "moment_μB": 0.0}, "jump_Å": 1.99, "neighbours_left_behind": 6, "other_atoms_that_moved_over_1_Å": [], "band": [[0.0, 0.0], [0.2, 0.07], [0.6, 0.31], [1.1, 0.55], [1.5, 0.62], [1.8, 0.59], [2.0, 0.56]], "moved_with_spin": false, "rise_in_the_cell's_pressure_from_start_to_top_GPa": -0.55, "estimated_change_at_a_relaxed_volume_eV": {"barrier": -0.01}}}, {"hop": 3, "cell": 2, "between_sites_of": "Ru", "barrier_eV": {"r²SCAN": 0.18, "PBEsol": 0.17, "RPBE": 0.14}, "end_over_start_eV": {"r²SCAN": 0.04, "PBEsol": 0.07, "RPBE": 0.05}, "substitution_energy_eV": {"r²SCAN": -0.37, "PBEsol": -0.37, "RPBE": -0.3}, "binding_to_the_vacancy_eV": {"r²SCAN": 0.21, "PBEsol": 0.21, "RPBE": 0.21}, "activation_over_the_host's_own_atom_eV": {"r²SCAN": -0.69, "PBEsol": -0.69, "RPBE": -0.69}, "barrier_of_the_host's_own_atom_eV": {"r²SCAN": 0.67, "PBEsol": 0.65, "RPBE": 0.62}, "vacancy's_formation_energy_with_no_guest_eV": {"r²SCAN": 1.16, "PBEsol": 1.36, "RPBE": 1.12}, "log10_of_the_hop's_rate_per_s": {"100 °C": {"r²SCAN": 10.4, "PBEsol": 10.6, "RPBE": 11.0, "spread": 0.6}, "400 °C": {"r²SCAN": 11.8, "PBEsol": 11.9, "RPBE": 12.1, "spread": 0.3}}, "in_r²SCAN": {"with_no_vacancy": {"distance_from_the_site_Å": 0.1, "neighbours": {"P": {"count": 1, "shortest_Å": 2.57, "mean_Å": 2.57}, "Ru": {"count": 9, "shortest_Å": 2.54, "mean_Å": 2.74}}, "charge_e": 0.54, "volume_Å³": 12.0, "moment_μB": 0.0}, "at_the_start": {"neighbours": {"P": {"count": 1, "shortest_Å": 2.61, "mean_Å": 2.61}, "Ru": {"count": 7, "shortest_Å": 2.56, "mean_Å": 2.69}}, "charge_e": 0.5, "volume_Å³": 13.0, "moment_μB": 0.0, "atoms_near": "Ru -1.74 -1.45 1.20; Ru 2.53 0.28 0.43; Ru -0.20 -2.36 -1.09; P 0.85 2.45 0.30; Ru 1.15 -1.88 1.41; Ru -2.25 1.28 -0.72; Ru -1.05 -0.29 -2.49; P -2.60 -1.08 -0.90; Ru 0.88 1.58 2.46; Ru -0.43 2.21 -2.24; Ru -1.22 2.91 1.19; Ru -0.77 -0.43 3.31; Ru 2.12 2.44 -1.50; P 0.87 -1.64 -3.09"}, "at_the_top": {"neighbours": {"P": {"count": 1, "shortest_Å": 2.67, "mean_Å": 2.67}, "Ru": {"count": 5, "shortest_Å": 2.42, "mean_Å": 2.63}}, "charge_e": 0.56, "volume_Å³": 13.4, "moment_μB": 0.0, "atoms_near": "Ru 2.15 0.57 0.96; Ru -1.44 -0.18 -1.95; Ru 0.72 -1.71 1.81; Ru -1.32 -2.25 -0.22; P 0.36 2.53 0.75; Ru -2.68 1.56 -0.25; P -3.03 -0.72 -0.09; P 0.36 -1.47 -2.75; Ru -0.87 2.45 -1.78; Ru 0.93 0.89 -2.91; P 1.52 -2.91 -0.05; Ru 1.68 2.68 -1.00; Ru -2.22 -1.35 2.08; Ru 0.48 1.89 2.99; Ru 3.15 0.70 -1.58"}, "moving_most_across_the_top": "the guest", "at_the_end": {"neighbours": {"P": {"count": 2, "shortest_Å": 2.59, "mean_Å": 2.65}, "Ru": {"count": 7, "shortest_Å": 2.39, "mean_Å": 2.7}}, "charge_e": 0.55, "volume_Å³": 12.5, "moment_μB": 0.0}, "jump_Å": 1.79, "neighbours_left_behind": 4, "other_atoms_that_moved_over_1_Å": [], "band": [[0.0, 0.0], [0.1, 0.05], [0.1, 0.13], [0.2, 0.13], [0.7, 0.19], [1.0, 0.18], [1.5, 0.13], [1.8, 0.11]], "moved_with_spin": false, "rise_in_the_cell's_pressure_from_start_to_top_GPa": 0.27, "estimated_change_at_a_relaxed_volume_eV": {"barrier": 0.01}}}, {"hop": 4, "cell": 3, "between_sites_of": "Ru", "barrier_eV": {"r²SCAN": 0.17, "PBEsol": 0.12, "RPBE": 0.15}, "end_over_start_eV": {"r²SCAN": -0.72, "PBEsol": -0.83, "RPBE": -0.72}, "substitution_energy_eV": {"r²SCAN": -0.51, "PBEsol": -0.52, "RPBE": -0.42}, "binding_to_the_vacancy_eV": {"r²SCAN": 0.08, "PBEsol": 0.14, "RPBE": 0.11}, "activation_over_the_host's_own_atom_eV": {"r²SCAN": -0.91, "PBEsol": -0.94, "RPBE": -0.93}, "barrier_of_the_host's_own_atom_eV": {"r²SCAN": 1.0, "PBEsol": 0.92, "RPBE": 0.97}, "vacancy's_formation_energy_with_no_guest_eV": {"r²SCAN": 1.51, "PBEsol": 1.84, "RPBE": 1.46}, "log10_of_the_hop's_rate_per_s": {"100 °C": {"r²SCAN": 10.6, "PBEsol": 11.3, "RPBE": 10.9, "spread": 0.7}, "400 °C": {"r²SCAN": 11.9, "PBEsol": 12.3, "RPBE": 12.1, "spread": 0.4}}, "in_r²SCAN": {"with_no_vacancy": {"distance_from_the_site_Å": 0.1, "neighbours": {"P": {"count": 1, "shortest_Å": 2.5, "mean_Å": 2.5}, "Ru": {"count": 9, "shortest_Å": 2.45, "mean_Å": 2.66}}, "charge_e": 0.5, "volume_Å³": 11.0, "moment_μB": 0.0}, "at_the_start": {"neighbours": {"P": {"count": 1, "shortest_Å": 2.48, "mean_Å": 2.48}, "Ru": {"count": 8, "shortest_Å": 2.43, "mean_Å": 2.69}}, "charge_e": 0.51, "volume_Å³": 12.1, "moment_μB": 0.0, "atoms_near": "Ru -1.38 1.94 -0.51; P 1.30 -1.11 1.80; Ru -1.08 -0.68 -2.16; Ru 0.93 -2.19 -0.90; Ru -1.00 -0.52 2.33; Ru 1.45 2.18 -0.29; Ru 2.32 0.13 -1.52; Ru 1.29 1.27 2.32; Ru 0.20 1.65 -2.58; Ru -3.11 0.34 0.86; Ru -1.47 2.05 2.14; P -3.00 0.50 -1.38; Ru -0.07 -2.96 1.74; Ru 3.14 -1.55 0.29"}, "at_the_top": {"neighbours": {"P": {"count": 1, "shortest_Å": 2.62, "mean_Å": 2.62}, "Ru": {"count": 6, "shortest_Å": 2.41, "mean_Å": 2.61}}, "charge_e": 0.56, "volume_Å³": 12.8, "moment_μB": 0.0, "atoms_near": "Ru -0.43 -0.03 2.37; Ru -0.56 -0.24 -2.36; Ru -0.77 2.30 -0.59; Ru 1.57 -1.66 -1.08; P 1.87 -0.52 1.76; Ru -2.59 0.84 0.80; Ru 0.60 -2.42 1.61; P -2.50 0.97 -1.46; Ru 2.91 0.57 -1.37; Ru 2.11 2.57 -0.33; Ru 0.84 2.00 -2.62; Ru 1.76 1.79 2.30; Ru -0.96 2.54 2.06"}, "moving_most_across_the_top": "the guest", "at_the_end": {"neighbours": {"Ru": {"count": 9, "shortest_Å": 2.54, "mean_Å": 2.66}}, "charge_e": 0.5, "volume_Å³": 11.9, "moment_μB": 0.0}, "jump_Å": 2.47, "neighbours_left_behind": 6, "other_atoms_that_moved_over_1_Å": [], "band": [[0.0, 0.0], [0.0, 0.03], [0.1, -0.02], [0.2, 0.0], [0.7, 0.1], [1.1, 0.06], [1.9, -0.42], [2.2, -0.73], [2.5, -0.81], [2.5, -0.8], [2.5, -0.77]], "band's_warnings": ["neb_end_point"], "moved_with_spin": false, "rise_in_the_cell's_pressure_from_start_to_top_GPa": -0.09, "estimated_change_at_a_relaxed_volume_eV": {"barrier": 0.0}}}], "run_times": ["r²SCAN relaxations and elastic bands in our DFT code, for a hop into a vacancy, 4 runs (99 atoms): 25 to 40 s each on one H200.", "searches for lower electronic states, and single points in r²SCAN, PBEsol and RPBE, in our DFT code, 6 runs (99 to 100 atoms): 35 to 132 s each on one H200.", "a search for paths on the learned potential PET-MAD-S 1.6, 4 runs (99 atoms): 127 to 640 s each on 4 vCPUs (AMD EPYC, Intel Xeon).", "r²SCAN relaxations and elastic bands in our DFT code, for a hop into a vacancy, 4 runs (99 atoms): 23 to 36 s each on one H100.", "searches for lower electronic states, and single points in r²SCAN, PBEsol and RPBE, in our DFT code, 9 runs (99 to 100 atoms): 34 to 112 s each on one H100.", "r²SCAN relaxations in our DFT code, of a guest on the host's site, 4 runs (100 atoms): 169 to 260 s each on 8 vCPUs (AMD EPYC 9755).", "r²SCAN relaxation of an element's crystal in our DFT code, 2 runs (2 to 4 atoms): 12 to 23 s each on 8 vCPUs (AMD EPYC).", "PBEsol relaxation of an element's crystal in our DFT code, 2 runs (2 to 4 atoms): 9 to 18 s each on 8 vCPUs (AMD EPYC).", "RPBE relaxation of an element's crystal in our DFT code, 2 runs (2 to 4 atoms): 8 to 18 s each on 8 vCPUs (AMD EPYC)."]}